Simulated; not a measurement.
{"formula": "RbKCu4P2", "space_group": "I-4m2", "property": "band gap", "method": {"name": "HSE06, without phonons or spin–orbit coupling, but for the values that name the coupling", "program": "dft", "known_error": "In our tests on 80 compounds of Cu or Ag, HSE06 missed the measured gap by 0.35 eV on average, and was usually too narrow."}, "structure": {"cell": {"a": 5.217, "c": 14.019}, "sites": [["Rb", "2a", 0, 0, 0], ["K", "2c", 0, 0.5, 0.25], ["Cu", "8i", 0.2477, 0, 0.3741], ["P", "2b", 0, 0, 0.5], ["P", "2d", 0, 0.5, 0.75]], "relaxed_in": "r²SCAN+rVV10", "starting_structure": "a calculated one from the Open Quantum Materials Database"}, "values": {"band_gap_eV": 1.45, "gap_type": "direct", "valence_top_at": "Γ", "conduction_bottom_at": "Γ", "least_direct_gap_eV": 1.45, "band_gap_with_spin_orbit_eV": 1.43}, "ground_state": {"method": "r²SCAN+rVV10", "program": "dft", "energy_above_hull_meV_per_atom": 115, "band_gap_eV": 0.82, "magnetic_order": "none"}, "notes_on_the_results": {"notes": ["The gap with spin–orbit coupling is HSE06's, less the 0.02 eV that the coupling takes from the gap in r²SCAN on this structure."]}, "run_times": {"this_property": ["HSE06 single point with band energies (8 atoms, 75 k-points, bands at 5 k-points): 30 s on 16 vCPUs (Intel Xeon).", "r²SCAN single point, 2 runs (8 atoms): 9 s (75 k-points) and 14 s (200 k-points) on 4 vCPUs (Intel Xeon).", "r²SCAN single point with band energies, 4 runs (8 atoms, 147 k-points): from 9 s (bands at 5 k-points) to 24 s (bands at 65 k-points) on 4 vCPUs (Intel Xeon), summing to 65 s.", "r²SCAN+SOC single point with band energies (8 atoms, 75 k-points, with a search for the band edges over many further k-points): 24 s on 16 vCPUs (Intel Xeon).", "Together these used 20 vCPU-minutes.", "Of these, the runs added for a study of the band edges with spin–orbit coupling (methods run: r²SCAN, r²SCAN+SOC) used 12 vCPU-minutes.", "A calculation may also rest on runs that weren't added for it."]}}